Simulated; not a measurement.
{"formula": "Sc6Co2Ru", "space_group": "Immm", "property": "magnetocrystalline anisotropy and orbital moments", "method": {"name": "r²SCAN with spin–orbit coupling, in the projected form, by second variation, summed by tetrahedra", "program": "dft", "known_error": "On 20 ferromagnetic metals in our tests, given their measured structures and orders, it had the measured easy direction for 16 and the anisotropy constant within a factor of two for 10, but another order can reverse its sign. r²SCAN has no unique form for spins that can tilt. On 60 random magnets with small cells, in the DFT code but with smearing, older PAW data and coarser k-meshes, the spin–orbit part in its multicollinear form, which we trust less, differed from the projected form's by a median of 21%, and had the other sign for 6. In the projected form, second variation came within 10% of self-consistent runs for 56 of the 58 of those that had both."}, "notes": ["The anisotropy is for 0 K, and includes the dipolar energy. We haven't tested the orbital moments against measurements.", "An element's sites are numbered as they come in the structure.", "The remaining notes are on the crystal's structure and ground state.", "r²SCAN puts the magnetic metals Cr, Fe and Co too low in energy beside many of their compounds, so one that has been made can seem unstable, most of all where that element is among its competing phases.", "r²SCAN can give a metal moments that are too large, or that the real one lacks, and can choose the wrong order."], "caution": "The crystal's structure or ground state is in some doubt; see the notes after the results.", "values": {"anisotropy_constant_MJ_per_m3": 0.044, "anisotropy_energy_meV_per_magnetic_atom": 0.023, "easy_axis": "b", "hard_axis": "a", "direction_is_clear_of_the_k_point_error": true, "orbital_moments_μB": {"spins along b": {"Sc1": -0.003, "Sc2": -0.004, "Sc3": 0.001, "Co1": 0.031, "Co2": 0.041, "Ru2": 0.004}, "spins along c": {"Sc1": -0.002, "Sc2": -0.001, "Sc3": -0.006, "Co1": 0.026, "Co2": 0.035, "Ru2": 0.003}}}, "structure": {"cell": {"a": 8.7, "b": 8.828, "c": 8.796}, "sites": [["Sc", "8l", 0, 0.1948, 0.1712], ["Sc", "8m", 0.3101, 0, 0.2647], ["Sc", "8n", 0.3231, 0.2552, 0], ["Co", "4e", 0.1542, 0, 0], ["Co", "4i", 0, 0, 0.3798], ["Ru", "2b", 0, 0.5, 0.5], ["Ru", "2d", 0.5, 0, 0.5]], "relaxed_in": "r²SCAN", "starting_structure": "a calculated one from the Alexandria database"}, "ground_state": {"method": "r²SCAN", "program": "dft", "energy_above_hull_meV_per_atom": 56, "magnetic_order": "ferrimagnetic", "kind_of_order_is_decided_in_this_method": false}, "notes_on_the_results": {"notes": ["Spin–orbit coupling is added to the collinear state by second variation. In r²SCAN the spin moments within atomic spheres are Sc1 −0.15, Sc2 −0.04, Sc3 −0.10, Co1 0.57, Co2 0.83, Ru2 −0.09 μB.", "The easiest direction is b. Spins along c cost 0.0233 meV per magnetic atom more, and along a, the hardest, 0.0462. The barrier between the first two is K = 0.044 MJ/m³, to within about 0.007 from the k-points and how they are summed.", "In meV per magnetic atom, the energy along c less that along b is made of +0.0284 from spin–orbit coupling in second variation with smearing, −0.0002 from removing the smearing and −0.0049 from the dipolar fields between the atoms (without a sample's shape). Half the change in each element's spin–orbit energy is Sc −0.0050, Co +0.0177, Ru +0.0165. That splits what two elements cause together equally between them, and would add up to the first part if second order were exact.", "Orbital moments are means over a site's atoms, projected on orthogonalised (Löwdin) atomic orbitals, in second variation, and positive where parallel to the atom's spin.", "The dipolar part is summed over the spin density of the run without spin–orbit coupling. It leaves out each atom's field on itself, taking an atom to be all the points that lie nearest to it. With touching spheres as the atoms, it would be −0.0064 meV per magnetic atom, in place of −0.0049.", "In its projected form, r²SCAN sees the spin density only along the direction that is being tested, so a tilt of the spins away from that direction has no exchange field.", "The finest k-mesh has 864 points. The directions' energies are summed on it by tetrahedra, which have no smearing but converge more slowly with the k-mesh. The density, the spin and orbital moments and the elements' shares have a Gaussian smearing of 0.1 eV. The PAW data and the cutoff, of 561 eV, are the defaults of the DFT code.", "The remaining notes are on the crystal's structure and ground state.", "The magnetic order is undecided, since the lowest states are too close to rank with confidence."]}, "run_times": {"this_property": ["r²SCAN single point (18 atoms, 108 k-points, spin-polarised): 49 s on 8 vCPUs (Intel Xeon).", "NumPy and SciPy, dipolar sum over the spin density: 12 s on 8 vCPUs (Intel Xeon).", "r²SCAN single point with force-theorem magnetic anisotropy, continued from the converged state (18 atoms, 108 k-points, 864-point k-mesh for the non-self-consistent bands, spin-polarised): 5.2 min on 8 vCPUs (Intel Xeon).", "Together these used 50 vCPU-minutes."]}}